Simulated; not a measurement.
{"formula": "NaNbO3", "space_group": "Pbcm", "property": "relaxed structure and ground state", "method": {"name": "r²SCAN+D4", "program": "dft", "in_general": "The crystal is relaxed with density functional theory in a plane-wave PAW code, using r²SCAN+D4, with spin. That is r²SCAN, a meta-GGA functional, with the D4 correction for dispersion forces. DFT starts from a learned potential's guess (PET-MAD or PET-OMat) where that lies near the starting structure, and from the starting structure too where the guess goes far. A few collinear magnetic orders are tried wherever a moment survives, and the relaxation keeps the starting symmetry unless such an order lowers it. All this is at 0 K, for perfectly ordered crystals, without zero-point energy, spin–orbit coupling or a Hubbard U. D4 adds an attraction between pairs of atoms, whose strength goes by their elements, their numbers of neighbours and their estimated charges, and a term for triples. For many elements the pairs' strength can change abruptly with the number of neighbours, which put steps of up to 40 meV per atom in the energies of their measured crystals as we scaled the cells. Such steps turned up with Be, Na, Mg, K, Ca, Cr, Mn, Fe, Co, Ni, Rb, Sr, Tc, Ru, Pd, In, Sn, Cs, Ba, Eu, Re, Os, Tl and Pb, though seldom with some of them. Smaller ones, of up to about 7 meV per atom, also turned up with some of the other elements, most often Mo and W."}, "notes": ["The dispersion term of r²SCAN+D4 can change abruptly with an atom's number of neighbours. As we scaled measured crystals' cells, this put steps of up to 18 meV per atom in the energies of some with Na. We didn't check this crystal or its elements' references for such a step. One could make its cell and energy wrong."], "values": {"volume_Å3_per_atom": 11.78, "density_g_per_cm3": 4.62, "formation_energy_eV_per_atom": -2.778, "band_gap_eV": 2.92, "least_direct_gap_eV": 2.93, "magnetic_order": "none"}, "structure": {"cell": {"a": 5.488, "b": 5.566, "c": 15.422}, "sites": [["Na", "4c", 0.2575, 0.25, 0], ["Na", "4d", 0.2599, 0.2037, 0.25], ["Nb", "8e", 0.244, 0.7247, 0.1252], ["O", "4c", 0.6809, 0.25, 0], ["O", "4d", 0.179, 0.7755, 0.25], ["O", "8e", 0.0414, 0.0448, 0.1074], ["O", "8e", 0.4579, 0.0342, 0.6434]], "relaxed_in": "r²SCAN+D4", "starting_structure": "a measured one from the Crystallography Open Database", "before_relaxation": {"space_group": "Pbcm", "cell": {"a": 5.501, "b": 5.562, "c": 15.537}, "sites": [["Na", "4c", 0.229, 0.25, 0], ["Na", "4d", 0.229, 0.217, 0.25], ["Nb", "8e", 0.2531, 0.7344, 0.1251], ["O", "4c", 0.678, 0.25, 0], ["O", "4d", 0.213, 0.778, 0.25], ["O", "8e", 0.035, 0.022, 0.113], ["O", "8e", 0.477, 0.051, 0.651]]}}, "measured": ["Measured at an unlisted temperature: a = 5.501 Å, b = 5.562 Å and c = 15.537 Å (Mishchuk et al., Inorganic Materials, 2004; COD 9014348). The relaxed volume is 0.9% smaller. In the measured cell, the relaxed fractional coordinates put every atom within 0.19 Å of its measured place."], "notes_on_the_results": {"notes": ["Relaxed NaNbO₃: space group Pbcm, 40 atoms in the primitive cell, 11.78 Å³ per atom, 4.62 g/cm³", "Neighbours: Na1 has 9 O (3 at 2.32 to 2.34 and 6 at 2.75 to 2.85 Å) [3 more O at 3.14 to 3.16 Å]. Na2 has 8 O at 2.42 to 2.66 Å [1 more O at 3.11 Å]. Nb has 6 O at 1.88 to 2.13 Å [NbO₆ octahedron, uneven bonds, angles 84 to 98°]. O1 has 2 Nb at 1.98 Å (156° apart) and 3 Na (1 at 2.32 and 2 at 2.80 Å). O2 has 2 Nb at 1.98 Å (153° apart) and 2 Na at 2.42 and 2.44 Å. O3 has 2 Nb at 1.88 and 2.12 Å (150° apart) and 3 Na (1 at 2.34, 1 at 2.66 and 1 at 2.85 Å). O4 has 2 Nb at 1.88 and 2.13 Å (160° apart) and 3 Na (1 at 2.45, 1 at 2.62 and 1 at 2.75 Å). The shortest Na–Nb distance is 3.27 Å, Na–Na 3.83 Å and Nb–Nb 3.85 Å.", "DFT ends in this structure both from the starting structure and from a learned potential's guess.", "Formation energy: −2.778 eV per atom, from bcc Na (space group Im-3m), bcc Nb (space group Im-3m) and O₂ molecules.", "Magnetism: no moments survive from a start with parallel spins.", "Band gap (r²SCAN+D4): 2.92 eV, indirect, from the zone-boundary point k = (0.5, 0.5, 0) to Γ. The least direct gap is 2.93 eV, at Γ. Here k is in the reciprocal axes of the conventional cell."]}, "run_times": {"this_calculation": ["The learned potential PET-MAD, first guess at the structure, which DFT may not use (40 atoms): 10 s on 4 vCPUs (AMD EPYC).", "r²SCAN+D4 single point, 2 runs (40 atoms, 18 k-points, spin-polarised): 80 to 82 s each on 4 vCPUs (Intel Xeon).", "r²SCAN+D4 single point (40 atoms, 100 k-points): 25 s on 16 vCPUs (Intel Xeon).", "r²SCAN+D4 relaxation, 2 runs (40 atoms): 8 s (18 k-points, 5 steps) and 8 s (12 k-points, 8 steps) on 16 vCPUs (AMD EPYC).", "r²SCAN+D4 single point with band energies, 2 runs (40 atoms, 18 k-points): 12 s (bands at 48 k-points) and 16 s (bands at 38 k-points) on 16 vCPUs.", "Together these used 30 vCPU-minutes."]}}